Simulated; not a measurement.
{"formula": "K2ZnCr4O14·2H2O", "space_group": "P-1", "property": "refractive index and optical absorption", "method": {"name": "r²SCAN by independent particles, moved to HSE06's gap, without excitons, local fields, phonons or spin–orbit coupling", "program": "dft", "known_error": "In our tests on 54 crystals with direct gaps over 1.2 eV, it missed the refractive index measured below the gap by 3% on average, while Abbe numbers were about a quarter too high, and absorption near the edge was often only half the measured."}, "notes": ["The chromate ion also absorbs light below this gap, by an excitation within the ion, so the gap is no edge of absorption. The onsets and the Abbe number are then too high, and the index too low.", "The onsets share the error of HSE06's gap. We have no test on chromates, and in our tests on 35 oxides of other early transition metals with wide gaps, HSE06 lay 1.0 eV above the measured edge of absorption on average.", "Coordinates of k are in the reciprocal axes of the conventional cell.", "The remaining notes are on the crystal's structure and ground state.", "In a chromate or an alkali metal's vanadate, the gap in r²SCAN can be too wide, as four were by 15 to 23% in our tests."], "structure": {"cell": {"a": 6.731, "b": 7.709, "c": 7.868, "alpha": 88.41, "beta": 80.95, "gamma": 64.11}, "sites": [["K", "2i", 0.2953, 0.2568, 0.3266], ["Zn", "1a", 0, 0, 0], ["Cr", "2i", 0.2552, 0.7972, 0.3388], ["Cr", "2i", 0.2776, 0.4964, 0.8408], ["O", "2i", 0.0291, 0.788, 0.4264], ["O", "2i", 0.151, 0.478, 0.6924], ["O", "2i", 0.166, 0.7132, 0.9259], ["O", "2i", 0.2045, 0.9516, 0.1863], ["O", "2i", 0.2426, 0.0475, 0.8323], ["O", "2i", 0.2815, 0.3407, 0.9831], ["O", "2i", 0.37, 0.8565, 0.4748], ["O", "2i", 0.4418, 0.5628, 0.2516], ["H", "2i", 0.1813, 0.0995, 0.7276], ["H", "2i", 0.2595, 0.1525, 0.8872]], "relaxed_in": "r²SCAN", "starting_structure": "a measured one from the Crystallography Open Database"}, "values": {"refractive_index_at_long_wavelengths": 1.93, "electronic_permittivity": 3.71, "refractive_index_at_589_nm": 2.0, "refractive_index_at_589_nm_by_polarisation": {"at 38° from a": 1.94, "at 7° from b": 2.0, "at 25° from c": 2.05}, "birefringence_at_long_wavelengths": 0.108, "birefringence_at_589_nm": 0.118, "abbe_number": 18, "onset_of_direct_absorption_at_1_per_μm_eV": 4.19, "onset_above_band_gap_eV": 0.07, "onset_of_direct_absorption_at_10_per_μm_eV": 4.27, "direct_absorption_at_589_nm_per_μm": 0, "efficiency_of_an_ideal_solar_cell_0.5_μm_thick_by_direct_absorption_percent": 0.0}, "ground_state": {"method": "r²SCAN", "program": "dft", "energy_above_hull_meV_per_atom": 0, "magnetic_order": "none"}, "notes_on_the_results": {"notes": ["Every transition is moved up by 1.24 eV, which makes the least direct gap 4.16 eV, as in HSE06. The band gap in HSE06 is 4.12 eV, and without phonons nothing is absorbed between the two.", "The transition across r²SCAN's least direct gap, at the zone-boundary point k = (0, 0, 0.5), is weak: its Kane energy 2|p|²/m is 0.03 eV, as a mean over polarisations. The first transition at that point whose mean Kane energy is 1 eV or more lies 1.90 eV higher.", "The polarisations' onsets lie close together: their spread, from where one reaches 1 per μm to where all do, is 0.05 eV.", "Up to 11 eV, the mean ε₂, smoothed, has peaks of 5.4 at 5.1 eV, 4.8 at 7.0 eV and 3.5 at 8.9 eV."]}, "run_times": {"this_property": ["HSE06 single point with band energies (27 atoms, 36 k-points, bands at 8 k-points): 48 s on 16 vCPUs (AMD EPYC).", "r²SCAN single point with independent-particle optics, 2 runs (27 atoms, 60 k-points): 19 s (1 k-point for the optics, 62 empty bands) and 5.0 min (99 empty bands) on 16 vCPUs (AMD EPYC).", "Together these used 98 vCPU-minutes."]}}